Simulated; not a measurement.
{"formula": "CaAlO(BO3)", "space_group": "Ccc2", "property": "point defect", "of": {"defect": "Si on B's site"}, "method": {"name": "DD-RSH-CAM supercell at one k-point, with the atoms held where r²SCAN left them after a search in PBEsol, and corrected for its size", "program": "VASP 6.6.1, with our DFT code for the band gap and the permittivities, and pydefect 0.10.1 for the correction", "known_error": "Seventeen donors' levels were 0.19 eV from measured ones on average, but the six deeper than 0.1 eV were 0.4 off and the worst 1.7."}, "notes": ["Charges from +1 to −1 were calculated, in a supercell of 84 atoms whose images lie 10.1 Å apart. There, at one mean-value k-point, away from Γ, VASP relaxed eleven defect structures with PBEsol, and then, with r²SCAN, the best at each charge that the defect held. A relaxation stops, often at its first step in the second functional, once it is predicted to gain under 4 meV more in the first or 8 meV in the second, and that gain is counted. One that runs out of steps may have up to 50 meV left. The size correction (after Kumagai and Oba) uses a static permittivity of 5.4 to 8.5 by axis.", "Only the nearest neighbours are listed, so longer bonds may be left out.", "In our tests on nine oxides of Zn, Cd or main-group metals, DD-RSH-CAM's gap was always wider than the measured one, by 0.7 eV on average. So this gap may be too wide, and levels may lie nearer one edge or both than is given.", "The remaining notes are on the crystal's structure and ground state.", "The gap in r²SCAN is typically 20 to 30% too narrow, by our tests."], "caution": "Some of these results are doubtful; see the notes after them.", "values": {"host_band_gap_eV": 9.24, "stable_charges": [1, -1], "further_charges_may_be_stable": true, "transition_levels": [{"charges": "+1/-1", "above_valence_band_eV": 7.08, "below_conduction_band_eV": 2.16}]}, "structure": {"cell": {"a": 8.259, "b": 15.232, "c": 5.751}, "sites": [["Ca", "8d", 0.1426, 0.093, 0], ["Al", "8d", 0.0136, 0.294, 0.2713], ["B", "8d", 0.2368, 0.39, 0.5342], ["O", "8d", 0.0316, 0.2332, 0.018], ["O", "8d", 0.131, 0.0579, 0.5632], ["O", "8d", 0.1511, 0.3671, 0.7316], ["O", "8d", 0.1881, 0.3611, 0.3169]], "relaxed_in": "r²SCAN", "starting_structure": "a measured one from the Crystallography Open Database"}, "ground_state": {"method": "r²SCAN", "program": "our DFT code", "energy_above_hull_meV_per_atom": 10, "magnetic_order": "none"}, "notes_on_the_results": {"notes": ["VASP then ran DD-RSH-CAM on three of the defect's structures and on the perfect cell, with the atoms held. Those are the states that were stable in r²SCAN or might become so, and the hybrid hasn't tested any other charge. The valence-band top is the perfect cell's highest level, moved by r²SCAN's step from its k-point to the true top, and the gap of 9.2 eV is DD-RSH-CAM's by our DFT code. DD-RSH-CAM's share of exact exchange falls from 100% at short range to 39% at long range, which is the inverse of the crystal's electronic permittivity, and is half way between at 0.3 Å.", "As the Fermi level rises through the gap, the defect's charge goes from +1 to −1. (+1/−1) lies 7.08 eV above the valence-band top and 2.16 eV below the conduction-band bottom. It takes more than one electron at once, but there the charge 0 lies 0.03 eV higher, so near that a negative U isn't shown.", "Counting from the valence-band top, the study from r²SCAN's energies, in HSE06's gap of 6.6 eV, has (+1/−1) at 4.98 eV. That puts (+1/−1) 1.61 eV below HSE06's conduction-band bottom.", "At a charge of +1, it has 4 O at 1.58 to 1.76 Å, where B had 3 O at 1.38 Å, and lies 0.8 Å off the site. At a charge of −1, it has 3 O at 1.69 to 1.71 Å, where B had 3 O at 1.38 Å, and lies 0.8 Å off the site.", "At a charge of −1, DD-RSH-CAM leaves a force of 0.8 eV/Å, net of any in the perfect cell, on an atom, so that state might gain up to some tenths of an eV by relaxing."]}, "run_times": {"this_property": ["Our DFT code, r²SCAN DFPT permittivity and Born charges with their ground state (28 atoms, 24 k-points, further k-points of its own for the field's response): 17 s on 16 vCPUs (AMD EPYC).", "Our DFT code, RPA@r²SCAN dielectric matrix at one q-point with its ground state (28 atoms, 2 k-points, 1,509 empty bands, 150 eV screening cutoff): 45 s on 16 vCPUs (AMD EPYC).", "Our DFT code, DD-RSH-CAM single point (28 atoms, 24 k-points): 96 s on 16 vCPUs (AMD EPYC).", "Our DFT code, r²SCAN single point (28 atoms, 24 k-points): 9 s on 4 vCPUs (AMD EPYC).", "Our DFT code, HSE06 single point (28 atoms, 24 k-points): 47 s on 16 vCPUs (AMD EPYC).", "Our DFT code, r²SCAN single point with band energies (28 atoms, 48 k-points, bands at 4 k-points): 24 s on 4 vCPUs (AMD EPYC).", "Our DFT code, r²SCAN DFPT Γ-point phonons, permittivity and Born charges with their ground state (28 atoms, 24 k-points, further k-points of its own for the field's response): 74 s on 16 vCPUs (AMD EPYC).", "pydefect, finite-size charge corrections, 12 runs: 2 to 3 s each on 4 vCPUs, summing to 25 s.", "Its runs, timed or not, include those on the perfect crystal, and the semilocal search for the defect's structures."]}}